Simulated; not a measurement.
{"formula": "AcMgOsO6", "space_group": "P312", "property": "refractive index and optical absorption", "method": {"name": "r²SCAN by independent particles, moved to HSE06's gap, without excitons, local fields, phonons or spin–orbit coupling", "program": "dft", "known_error": "In our test on PbTe, whose gap spin–orbit coupling nearly closes, this method falsely made it a solar cell of 28% efficiency."}, "notes": ["Spin–orbit coupling, which is left out, may change the gap and this spectrum.", "The onsets share the error of HSE06's gap. In our one test on a magnet of a 4d or 5d metal HSE06's gap was about 2 eV wider than the measured one, and in 44 magnetic insulators of 3d metals it missed by 0.7 eV on average.", "The remaining notes are on the crystal's structure and ground state.", "The magnetic orders were compared without spin–orbit coupling, which is strong on Os, and can change which is lowest.", "r²SCAN can choose the wrong magnetic order, or give one to a crystal that really has none."], "caution": "Some of these results are doubtful; see the notes after them.", "structure": {"cell": {"a": 5.234, "c": 5.278}, "sites": [["Mg", "1a", 0, 0, 0], ["Ac", "1d", "1/3", "2/3", 0.5], ["Os", "1e", "2/3", "1/3", 0], ["O", "6l", 0.357, 0.0562, 0.7961]], "relaxed_in": "r²SCAN", "starting_structure": "a calculated one from the Alexandria database"}, "values": {"refractive_index_at_long_wavelengths": 2.86, "electronic_permittivity": 8.26, "refractive_index_at_589_nm": 1.58, "refractive_index_at_589_nm_by_polarisation": {"across c": 1.06, "along c": 2.63}, "birefringence_at_long_wavelengths": 0.574, "birefringence_at_589_nm": 1.575, "abbe_number": null, "onset_of_direct_absorption_at_1_per_μm_eV": 1.31, "onset_above_band_gap_eV": 0.11, "onset_of_direct_absorption_at_10_per_μm_eV": 1.31, "direct_absorption_at_589_nm_per_μm": 5.4, "efficiency_of_an_ideal_solar_cell_0.5_μm_thick_by_direct_absorption_percent": 24.9}, "ground_state": {"method": "r²SCAN", "program": "dft", "energy_above_hull_meV_per_atom": 9, "magnetic_order": "antiferromagnetic", "kind_of_order_is_decided_in_this_method": false}, "notes_on_the_results": {"notes": ["Spin–orbit coupling takes much of r²SCAN's gap, so this spectrum, which lacks it, may be far from the real one.", "Every transition is moved up by 1.15 eV, which makes the least direct gap 1.31 eV, as in HSE06. The band gap in HSE06 is 1.19 eV, and without phonons nothing is absorbed between the two.", "The transition across r²SCAN's least direct gap is weak: its Kane energy 2|p|²/m is 0.02 eV, as a mean over polarisations (0.03 across c and 0.00 along c). The first transition at that point whose mean Kane energy is 1 eV or more lies 2.66 eV higher. But absorption is strong just above that gap, so the transition across the least direct gap doesn't describe the edge.", "The polarisations' onsets lie close together: their spread, from where one reaches 1 per μm to where all do, is 0.03 eV.", "Up to 8 eV, the mean ε₂, smoothed by 0.1 eV, has peaks of 18 at 1.4 eV, 1.6 at 2.3 eV and 9.6 at 4.0 eV.", "Light of 589 nm lies above the direct gap, so the index there is the real part of a complex one, which we haven't tested and which can change fast with the wavelength. The mean index rises by 0.9961 from 656 to 486 nm, for an Abbe number of 0.6, which doesn't count, since the crystal absorbs at or near those wavelengths.", "The mean indices, the absorption, its onsets and the efficiency are from n and k averaged over the three principal polarisations, whose permittivities are the eigenvalues of the complex tensor. The electronic permittivity is the mean of those eigenvalues in the static limit, and so needn't be the mean index squared. At 589 nm the three polarisations have indices of 1.06, 1.06 and 2.63, and coefficients 4πk/λ of 5.6, 5.6 and 4.9 per μm. Where the polarisations differ much, a real film or powder can be far from their mean, depending on its grains' size and orientation.", "Sunlight (AM1.5G) offers 40.3 mA/cm² above the band gap of 1.19 eV, of which a film 500 nm thick on a mirror, with no reflection at its front, absorbs 30.3 by direct transitions. With only the radiative loss of a perfect absorber with that gap, a film's efficiency would be 24.9%. That is as uncertain as the absorption near the edge.", "The shift exceeds the gap that it corrects, so the strength of the absorption near the edge is uncertain. Where that absorption is strong, the index is uncertain too, even at long wavelengths. In a magnet one shift for all transitions is crude, and those within an ion's own shell, which colour many such crystals, are missing. If p, d or f levels of Os form a band edge, spin–orbit coupling mixes them, which can brighten a weak or forbidden transition, though not one that parity forbids.", "HSE06 can hold up moments and open a false gap in a compound of a 4d or 5d metal that is really a metal, as many ruthenates and molybdates are.", "The remaining notes are on the crystal's structure and ground state.", "The magnetic order is undecided, since the lowest states are too close to rank with confidence.", "The Os ions lie on a symmetry axis and, by a rough count from the net moment, may have their d level partly filled. Uniform strains that split it led to no clearly lower state, but no run started from a Jahn–Teller distortion that alternates from ion to ion. So r²SCAN could have missed a gap that needs such a distortion, or an order of the orbitals or charges.", "Without a U, the gap in r²SCAN of a compound with moments on an open d shell can be several times too narrow."]}, "run_times": {"this_property": ["HSE06 single point with band energies (18 atoms, 32 k-points, bands at 4 k-points, spin-polarised): 1.8 min on 32 vCPUs (Intel Xeon).", "r²SCAN single point with independent-particle optics, 2 runs (18 atoms, 500 k-points, spin-polarised): 37 s (1 k-point for the optics, 56 empty bands) and 19 min (88 empty bands, k·p interpolation between the k-points) on 16 vCPUs.", "Together these used 6.3 vCPU-hours."]}}